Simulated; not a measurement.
{"formula": "K2Cu3US5", "space_group": "Cmcm", "property": "plasma frequency and Fermi velocity", "method": {"name": "r²SCAN", "program": "The DFT code and BoltzTraP2 26.3.1", "known_error": "In our tests on 28 metals, its plasma frequencies missed the measured ones by 13% in the median and were mostly too high, most of all in the magnets Fe and FeSn, at 1.7 and 2.6 times the measured."}, "notes": ["BoltzTraP2 interpolated the bands from 120 irreducible k-points. The sums over the Fermi surface are at 300 K, without spin–orbit coupling. The plasma frequency is Drude's, unscreened. All electrons are taken to have one mean free path λ, which isn't calculated. Correlations that make electrons heavier are left out.", "In reality an actinide's 5f bands are much changed by spin–orbit coupling and by correlation, which are left out, so these figures are only a rough guide wherever those bands reach the Fermi level.", "These are the figures of the magnetic order that is given, and can change much with that order.", "The remaining notes are on the crystal's structure and ground state.", "A partly filled 5f shell has several states in r²SCAN, and a calculation can end in one that is up to 0.1 eV per atom above the lowest, with another gap and another ranking of the magnetic orders.", "The ground state's moments on uranium are the spins alone, without the orbital moments that spin–orbit coupling brings. The real moments on uranium, and their order, may be quite different, or they may vanish.", "r²SCAN puts the filled 5f levels of uranium too high and the empty ones too low, which can close a gap.", "r²SCAN can give a metal moments that are too large, or that the real one lacks, and can choose the wrong order."], "caution": "Some of these results are doubtful; see the notes after them.", "values": {"plasma_frequency_eV": 1.17, "rms_fermi_velocity_1e5_m_per_s": 2.04, "resistivity_times_mean_free_path_1e-16_ohm_m2": 80.3, "lowest_plasma_frequency_eV": 0.04, "highest_plasma_frequency_eV": 2.03, "resistivity_times_mean_free_path_along_best_axis_1e-16_ohm_m2": 26.8, "resistivity_times_mean_free_path_along_worst_axis_1e-16_ohm_m2": null}, "structure": {"cell": {"a": 3.927, "b": 13.953, "c": 17.661}, "sites": [["K", "8f", 0, 0.264, 0.1322], ["Cu", "4c", 0, 0.0531, 0.25], ["Cu", "8f", 0, 0.4593, 0.6454], ["U", "4a", 0, 0, 0], ["S", "4c", 0, 0.6442, 0.25], ["S", "8f", 0, 0.0534, 0.6435], ["S", "8f", 0, 0.3751, 0.5324]], "relaxed_in": "r²SCAN", "starting_structure": "a measured one from the Crystallography Open Database"}, "ground_state": {"method": "r²SCAN", "program": "dft", "energy_above_hull_meV_per_atom": 0, "magnetic_order": "antiferromagnetic", "kind_of_order_is_decided_in_this_method": false}, "notes_on_the_results": {"notes": ["The plasma frequency is 2.03 eV along a, 0.05 along c and 0.04 along b, with a root mean square of 1.17. On their own k-mesh, these sums have 0.28 states per eV and atom at the Fermi level.", "The resistivity times λ is 26.8 × 10⁻¹⁶ Ω m² along a, 48000 along c and 76000 along b, with a harmonic mean of 80.3. A product of over 999 isn't given as a value, since it is only rough, and the k-mesh's noise can make it far too low.", "A plasma frequency under 0.2 eV may be mostly the k-mesh's noise.", "Its free electrons move almost only along one direction. Such a metal often opens a gap by a Peierls distortion, which needs a larger cell or less symmetry than the relaxation allows.", "The remaining notes are on the crystal's structure and ground state.", "The magnetic order is undecided, since the lowest states are too close to rank with confidence."]}, "run_times": {"this_property": ["r²SCAN single point with band energies, 7 runs (44 atoms, 120 k-points, spin-polarised): from 5.5 min (bands at 25 k-points) to 12 min (bands at 160 k-points) on 16 vCPUs (AMD EPYC), summing to 69 min.", "BoltzTraP2, band interpolation and Boltzmann transport, 3 runs (44 atoms): from 3 s (34 bands, 56 irreducible k-points) to 5 s (36 bands, 120 irreducible k-points) on 4 vCPUs (AMD EPYC), summing to 12 s.", "Together these used 18 vCPU-hours."]}}